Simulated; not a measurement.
{"formula": "Na2Pu2O7", "space_group": "P2_1/m", "property": "orbital make-up of the electronic states", "method": {"name": "r²SCAN+U (U = 1 eV on Pu), with Löwdin's projections of the states", "program": "dft", "known_error": "We haven't tested it with a U on an f shell, and without a U another choice of orbitals often changes a share by 10 to 60% of itself, and typically moves a centre by 0.1 eV, or by 0.3 for an early metal's d and 0.7 for a metal's p."}, "notes": ["The DFT code projects the states on free atoms' orbitals, made orthogonal by Löwdin's method, and our own script averages over energy, so counts and shares are approximate.", "A shell's centre is the mean energy of the middle 80% of its filled states, over all its element's atoms, and its marks are the means around their 10% and 90% points. Its count includes its share of the bonds, so a formally empty shell has one too.", "What a shell has below the lowest energy that is counted, as in the 2s bands of N, O and F, is left out, so its count can be short.", "Energies are from the valence-band top, and states are counted down to −12 eV. A shell may have gaps between its marks, so its centre is a mean and needn't be a level. Weight in a distant band can pull a mark far out, and the centre too.", "The U lowers the filled states of the shell that it acts on and raises the empty ones, so these figures depend on its size.", "In reality the 5f states of Pu are much changed by spin–orbit coupling and by correlation, which are left out, so their figures are only a rough guide.", "The shares of the highest filled and the lowest empty state are means over any states that are degenerate with them. Those within 0.3 eV can differ, since a flatter band nearby can outweigh that state.", "The rest of the states lies in shells that aren't named, such as most elements' outer s, or in no orbital, as between the atoms. Most metals' empty p shells aren't projected on, so their neighbours' counts and shares take in part of that weight.", "The d shell of Pu is wide enough to take in part of the neighbours' states, so its weight in the filled states can be too high.", "The remaining notes are on the crystal's structure and ground state.", "With spin–orbit coupling a gap in r²SCAN+U is usually too narrow, so it needn't be nearer the real one than the gap without.", "r²SCAN+U can choose the wrong magnetic order, or give one to a crystal that really has none."], "caution": "The crystal's structure or ground state is in some doubt; see the notes after the results.", "structure": {"cell": {"a": 6.235, "b": 8.075, "c": 6.648, "beta": 111.2}, "sites": [["Na", "2a", 0, 0, 0], ["Na", "2e", 0.0142, 0.25, 0.4768], ["Pu", "2d", 0.5, 0, 0.5], ["Pu", "2e", 0.4982, 0.25, 0.9603], ["O", "2e", 0.1856, 0.25, 0.8552], ["O", "2e", 0.4468, 0.25, 0.577], ["O", "2e", 0.816, 0.25, 0.0812], ["O", "4f", 0.189, 0.53, 0.4124], ["O", "4f", 0.4643, 0.0337, 0.1872]], "relaxed_in": "r²SCAN+U (U = 1 eV on Pu)", "starting_structure": "a guess, made by putting other elements into another crystal's structure, and relaxing or resizing it with learned potentials"}, "values": {"filled_shells": {"Pu 6d": {"electrons_per_atom": 1.5, "centre_eV": -3.81, "lower_mark_eV": -4.7, "upper_mark_eV": -2.6}, "Pu 5f": {"electrons_per_atom": 4.8, "centre_eV": -1.74, "lower_mark_eV": -3.6, "upper_mark_eV": -0.1}, "O 2p": {"electrons_per_atom": 4.5, "centre_eV": -2.83, "lower_mark_eV": -4.3, "upper_mark_eV": -1.1}}, "shares_within_0.3_eV_of_the_valence_band_top_percent": {"Pu 5f": 86, "O 2p": 12, "the rest": 2}, "shares_within_0.3_eV_of_the_conduction_band_bottom_percent": {"Pu 5f": 78, "O 2p": 18, "Pu 6d": 1, "the rest": 3}, "shares_of_the_highest_filled_state_percent": {"Pu 5f": 83, "O 2p": 16, "the rest": 1}, "shares_of_the_lowest_empty_state_percent": {"Pu 5f": 82, "O 2p": 16, "Pu 6d": 1, "the rest": 2}}, "ground_state": {"method": "r²SCAN+U", "program": "dft", "energy_above_hull_meV_per_atom": 0, "magnetic_order": "antiferromagnetic"}, "notes_on_the_results": {"notes": ["The remaining notes are on the crystal's structure and ground state.", "The ground state's moments on plutonium are the spins alone, without the orbital moments that spin–orbit coupling brings. The real moments on plutonium, and their order, may be quite different, or they may vanish.", "The electrons with a U may settle in several states, and this is the lowest that a search found in this cell.", "The ground state's band edges weren't searched for again with spin–orbit coupling, so its gap with that may be too wide."]}, "run_times": {"this_property": ["r²SCAN+U single point with density of states (44 atoms, 36 k-points, 336-point k-mesh for the density of states, spin-polarised): 5.7 min on 16 vCPUs (Intel Xeon)."]}}